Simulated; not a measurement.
{"series": "Metals at charge +1 in hydrogenated amorphous silicon carbonitride (SiCN:H) with 39% H", "what_changes": "the metal", "about": "These values are gathered from the members' own records, and the series may have further members that aren't given here. A pair of members is compared in the methods that have both. The methods disagree on it if two put it in opposite orders, each by more than any stated margin, and it's otherwise too close to tell if one is within that margin. Signs are counted likewise. A percentage is null where the mean size is within the margin. Agreement between methods doesn't show that they're right.", "quantities": [{"quantity": "the barrier to moving 10 Å from the lowest site, in eV", "methods_and_checks": ["Plane-wave PAW DFT, at Γ, as means over one to four periodic amorphous cells. The cells were quenched by a learned potential, or built by bond switching with an assumed chemistry and annealed by one, and then relaxed by DFT. r²SCAN found the structures. The other methods are single points at its lowest sites and its one or two highest tops, and may themselves prefer others. DD-PBE0 is PBE0 with 1/ε∞ of exact exchange. The guest is one added atom, and a charge is the whole cell's. The barriers missed their check, as singly charged ions' barriers in SiO₂ and As₂Se₃ were about a quarter too low, and most other films and charges are unchecked. Cells scatter by about 20%, and barriers over 2.8 eV are usually too high, as lower chains are missed."], "members": [{"member": "Li", "r²SCAN+rVV10": 1.06, "DD-PBE0": 1.16}, {"member": "Na", "note": "r²SCAN's cells give 0.93, 0.76, 0.72 and 0.98.", "HSE06": 0.86, "DD-PBE0": 0.87}, {"member": "Al", "note": "Some have doubts on their state or path.", "r²SCAN": 3.42, "r²SCAN+rVV10": 3.39, "DD-PBE0": 3.5}, {"member": "K", "note": "r²SCAN's cells give 0.61, 0.83, 0.83 and 0.91. Some have doubts on their state or path.", "r²SCAN": 0.79, "r²SCAN+rVV10": 0.81, "PBEsol": 0.79, "HSE06": 0.79, "DD-PBE0": 0.79}, {"member": "Sc", "note": "Some have doubts on their state or path.", "r²SCAN": 4.05, "PBEsol": 3.75, "HSE06": 4.0, "DD-PBE0": 4.05}, {"member": "Ti", "note": "Some have doubts on their state or path.", "HSE06": 3.47, "DD-PBE0": 3.55}, {"member": "Co", "note": "Some have doubts on their state or path.", "PBEsol": 1.61, "HSE06": 1.47, "DD-PBE0": 1.47}, {"member": "Cu", "note": "Some have doubts on their state or path.", "r²SCAN": 1.39, "r²SCAN+rVV10": 1.41, "PBEsol": 1.4, "HSE06": 1.34}, {"member": "Rb", "note": "Some have doubts on their state or path.", "HSE06": 0.81, "DD-PBE0": 0.81}, {"member": "Y", "note": "Some have doubts on their state or path.", "r²SCAN+rVV10": 3.57, "PBEsol": 3.48, "HSE06": 3.64, "DD-PBE0": 3.7}, {"member": "Mo", "note": "Some have doubts on their state or path.", "r²SCAN": 2.78, "r²SCAN+rVV10": 2.79, "PBEsol": 2.8, "HSE06": 2.78, "DD-PBE0": 2.81}, {"member": "Rh", "note": "Some have doubts on their state or path.", "r²SCAN": 2.66, "r²SCAN+rVV10": 2.65, "PBEsol": 2.68, "HSE06": 2.7, "DD-PBE0": 2.74}, {"member": "Ag", "PBEsol": 1.17, "HSE06": 1.11, "DD-PBE0": 1.13}, {"member": "In", "PBEsol": 1.04, "DD-PBE0": 1.0}, {"member": "Cs", "note": "Some have doubts on their state or path.", "r²SCAN": 1.08, "r²SCAN+rVV10": 1.08, "HSE06": 1.03}, {"member": "La", "note": "Some have doubts on their state or path.", "r²SCAN": 3.79, "r²SCAN+rVV10": 3.8, "PBEsol": 3.64, "HSE06": 3.83, "DD-PBE0": 3.88}, {"member": "Ta", "note": "Some have doubts on their state or path.", "r²SCAN": 5.53, "r²SCAN+rVV10": 5.56, "PBEsol": 5.13, "HSE06": 5.46, "DD-PBE0": 5.53}, {"member": "Ir", "note": "Some have doubts on their state or path.", "r²SCAN": 3.56, "r²SCAN+rVV10": 3.61, "PBEsol": 3.75, "HSE06": 3.7, "DD-PBE0": 3.75}, {"member": "Tl", "note": "Some have doubts on their state or path.", "r²SCAN+rVV10": 1.03}]}]}